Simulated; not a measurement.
{"formula": "Ba2Pd6Bi", "space_group": "C2/m", "property": "plasma frequency and Fermi velocity", "method": {"name": "r²SCAN", "program": "The DFT code and BoltzTraP2 26.3.1", "known_error": "In our tests on 28 metals, its plasma frequencies missed the measured ones by 13% in the median and were mostly too high, most of all in the magnets Fe and FeSn, at 1.7 and 2.6 times the measured."}, "notes": ["BoltzTraP2 interpolated the bands from 2157 irreducible k-points. The sums over the Fermi surface are at 300 K, without spin–orbit coupling. The plasma frequency is Drude's, unscreened. All electrons are taken to have one mean free path λ, which isn't calculated. Correlations that make electrons heavier are left out."], "structure": {"cell": {"a": 10.656, "b": 6.009, "c": 6.418, "beta": 105.27}, "sites": [["Ba", "4i", 0.3687, 0, 0.1911], ["Pd", "4i", 0.1183, 0, 0.6591], ["Pd", "8j", 0.1506, 0.2675, 0.3197], ["Bi", "2a", 0, 0, 0]], "relaxed_in": "r²SCAN", "starting_structure": "a calculated one from the Alexandria database"}, "values": {"plasma_frequency_eV": 3.44, "rms_fermi_velocity_1e5_m_per_s": 4.14, "resistivity_times_mean_free_path_1e-16_ohm_m2": 19.0, "lowest_plasma_frequency_eV": 2.83, "highest_plasma_frequency_eV": 4.4, "resistivity_times_mean_free_path_along_best_axis_1e-16_ohm_m2": 12.3, "resistivity_times_mean_free_path_along_worst_axis_1e-16_ohm_m2": 26.4}, "ground_state": {"method": "r²SCAN", "program": "dft", "energy_above_hull_meV_per_atom": 65, "magnetic_order": "none"}, "notes_on_the_results": {"notes": ["The plasma frequency is 4.40 eV at 15° from the normal to the ab plane, 2.84 along b and 2.83 at 15° from a, with a root mean square of 3.44. On their own k-mesh, these sums have 0.58 states per eV and atom at the Fermi level.", "The resistivity times λ is 12.3 × 10⁻¹⁶ Ω m² at 16° from the normal to the ab plane, 25.6 at 16° from a and 26.4 along b, with a harmonic mean of 19.0."]}, "run_times": {"this_property": ["r²SCAN single point with band energies, 8 runs (9 atoms, 245 k-points): from 10 s (bands at 114 k-points) to 29 s (bands at 1,078 k-points) on 16 vCPUs (AMD EPYC), summing to 2.8 min.", "BoltzTraP2, band interpolation and Boltzmann transport, 4 runs (9 atoms, 4 bands): from 4 s (114 irreducible k-points) to 22 s (2,157 irreducible k-points) on 4 vCPUs (AMD EPYC), summing to 36 s.", "Together these used 47 vCPU-minutes."]}}